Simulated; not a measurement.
{"formula": "BaCoGa6", "space_group": "P4/mmm", "property": "Bader charges", "method": {"name": "r²SCAN, with Bader's analysis of the density", "program": "our DFT code", "known_error": "In our tests on over 100 crystals, our DFT code's and VASP's mean charges of an element differed by 0.01 e in the median, and by about 0.3 e at most, in perchlorates, where our DFT code's match a calculation with all the electrons."}, "notes": ["Sites are numbered by element in the order of the structure's list, and are given only where an element's atoms differ by 0.05 e or more.", "A Bader charge is not an oxidation state: in a salt it's usually smaller, and in an alloy it also counts how the atoms share the space.", "Our own script averages the atoms' charges, and gives any maximum of the density on a bond between two like atoms of a non-metal or metalloid to those atoms.", "Electrons between the atoms, as in an electride, count as an atom's unless the density has a maximum there.", "The remaining notes are on the crystal's structure and ground state.", "r²SCAN puts the magnetic metals Cr, Fe and Co too low in energy beside many of their compounds, so one that has been made can seem unstable, most of all where that element is among its competing phases."], "caution": "The crystal's structure or ground state is in some doubt; see the notes after the results.", "values": {"mean_charges_e": {"Ba": 1.14, "Co": -0.32, "Ga": -0.14}, "charges_of_unlike_sites_e": {"Ga1": -0.39, "Ga2": -0.01}, "mean_basin_volumes_Å3": {"Ba": 25.0, "Co": 15.2, "Ga": 19.2}}, "structure": {"cell": {"a": 4.392, "c": 8.056}, "sites": [["Ba", "1a", 0, 0, 0], ["Co", "1b", 0, 0, 0.5], ["Ga", "2h", 0.5, 0.5, 0.1591], ["Ga", "4i", 0, 0.5, 0.3401]], "relaxed_in": "r²SCAN", "starting_structure": "a calculated one from the Alexandria database"}, "ground_state": {"method": "r²SCAN", "program": "our DFT code", "energy_above_hull_meV_per_atom": 77, "magnetic_order": "antiferromagnetic"}, "notes_on_the_results": {"notes": ["The remaining notes are on the crystal's structure and ground state.", "Only some starts reach its moments, and DFT often gives such a metal moments that the real one lacks, so this one's may not be real."]}, "run_times": {"this_property": ["Our DFT code, r²SCAN single point with Bader charges (16 atoms, 294 k-points, spin-polarised): 21 s on 16 vCPUs (AMD EPYC)."]}}